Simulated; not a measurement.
{"material": "Pd₂B on β-Ga₂O₃(001)", "family": "contacts to zinc oxide and gallium oxide", "design": {"semiconductor": "beta-Ga2O3", "face": "(001)", "contact": "Pd2B"}, "name": "Pd₂B on β-Ga₂O₃(001)", "semiconductor": "beta-Ga2O3", "semiconductor_face": "(001)", "contact": "Pd2B", "contact_structure": "relaxed from COD 1511294", "contact_space_group": "Pnnm", "spin": "none, so any magnetic order is left out", "terminating_element": null, "segregated_element": null, "method": "Periodic cells of alternating semiconductor and contact, each with two interfaces and its own orientation of the contact, which takes the strain. The learned potential PET-MAD chose each cell's endings and arrangement. The DFT code then relaxed all but the semiconductor's middle in r²SCAN (PAW, 480 eV). A barrier joins r²SCAN's Fermi level to the bulk's HSE06 band edges through the electrostatic potential in that middle. It and the interface energy are means of the cell's two interfaces. The interface energy is against the bulk semiconductor and the strained contact, whose strain energy is the learned potential's, at the chemical potentials given, which are in the middle of any range that is left free, and against the pure element for any added atoms. That with no reservoir has each cell at the potentials that favour it least, of those that the two crystals allow. A relaxation has settled once its forces are under 0.12 eV/Å and the next step promises under 0.03 eV, or once they are under 0.35 eV/Å and two steps have gained under 0.03 eV.", "check_against_measurements": {"summary": "This method failed its comparison with measurements on such contacts. Against published electron barriers of 28 contacts on ZnO and β-Ga₂O₃, it was 0.57 eV off (root mean square), and 0.28 eV too low on average. The difference between two contacts was 0.75 eV off, which is worse than the 0.25 eV of predicting none, as it makes barriers vary with the metal far more than measured ones do. Compounds and interface energies are unchecked. That comparison came before the search was made to favour stoichiometric faces, and a rerun of most of its cases was still worse than predicting none. The calculated gaps of ZnO and β-Ga₂O₃ are only 2.50 and 4.19 eV, against a measured 3.35 (as quoted in Allen's thesis, University of Canterbury, 2008) and 4.88 (as quoted by Mock et al., Physical Review B 96, 245205, 2017), so hole barriers are probably too low. So these values are this method's, and aren't known to be a real contact's.", "properties": {}}, "notes": ["every interface is clean and at 0 K; the search lets the outer 3 to 4 Å of each crystal mix, which for a reactive metal can take up most or all of the contact, as that may be only 11 Å thick", "the search is short and can miss the lowest arrangement, and the barriers have no image lowering or band bending", "the k-mesh is shifted to leave out the zone's centre, so states at a band's very edge aren't sampled; a negative barrier means that the Fermi level lies in the band, and its size is rough", "in choosing the cells, any more or less O than a stoichiometric face has was priced at whichever end of the semiconductor's range of chemical potentials favours it least"], "caution": "Some of these results are doubtful; see the notes after them.", "electron_barrier_eV": 0.51, "hole_barrier_eV": 3.68, "hse06_band_gap_eV": 4.19, "interface_energy_J_per_m2": 1.04, "interface_energy_with_no_reservoir_J_per_m2": 1.25, "values_are": "means over the cells", "cells_without_a_result": 0, "barrier_standard_error_eV": 0.16, "barrier_standard_error_is": "from the 0.27 eV by which such a contact's cells usually scatter", "chemical_potentials_against_the_elements_eV": {"Ga": -2.61, "O": -1.74, "Pd": -0.21, "B": -0.43}, "cells": [{"contact_face": "(011)", "contact_strains_percent": [1.8, -3.3], "area_angstrom2": 55.9, "formula": "B22Ga48O72Pd40", "electron_barrier_eV": 0.6, "hole_barrier_eV": 3.59, "interface_energy_J_per_m2": 1.05, "k_mesh": [4, 4, 1], "largest_force_eV_per_angstrom": 0.022, "relaxation_settled": true, "thickest_mixed_layer_angstrom": 0.0, "contact_atoms": 62, "contact_atoms_over_3.6_angstrom_from_the_semiconductors": 40, "structure_from_the_learned_potential": {"lattice_angstrom": [[4.557, 6.128, 0.0], [-4.557, 6.128, 0.0], [-2.279, 2.84, 37.198]], "species": ["B", "B", "B", "B", "Pd", "Pd", "Pd", "Pd", "Pd", "Pd", "Pd", "Pd", "B", "B", "B", "O", "O", "O", "Ga", "Ga", "Ga", "O", "O", "O", "Ga", "Ga", "Ga", "O", "O", "O", "O", "O", "O", "Ga", "Ga", "Ga", "O", "O", "O", "Ga", "Ga", "Ga", "O", "O", "O", "O", "O", "O", "Ga", "Ga", "Ga", "O", "O", "O", "Ga", "Ga", "Ga", "O", "O", "O", "O", "O", "O", "Ga", "Ga", "Ga", "O", "O", "O", "Ga", "Ga", "Ga", "O", "O", "O", "O", "O", "O", "Ga", "Ga", "Ga", "O", "O", "O", "Ga", "Ga", "Ga", "O", "O", "O", "O", "O", "O", "Ga", "Ga", "Ga", "O", "O", "O", "Ga", "Ga", "Ga", "O", "O", "O", "O", "O", "O", "Ga", "Ga", "Ga", "O", "O", "O", "Ga", "Ga", "Ga", "O", "O", "O", "O", "O", "O", "Ga", "Ga", "Ga", "O", "O", "O", "Ga", "Ga", "Ga", "O", "O", "O", "B", "B", "B", "Pd", "Pd", "Pd", "Pd", "Pd", "Pd", "Pd", "Pd", "B", "B", "B", "B", "Pd", "Pd", "Pd", "Pd", "Pd", "Pd", "Pd", "Pd", "B", "B", "B", "B", "Pd", "Pd", "Pd", "Pd", "Pd", "Pd", "Pd", "Pd", "B", "B", "B", "B", "Pd", "Pd", "Pd", "Pd", "Pd", "Pd", "Pd", "Pd"], "cartesian_positions_angstrom": [[-0.24, 4.266, -14.543], [-2.703, 7.335, -14.54], [1.892, 7.418, -14.522], [-0.389, 10.342, -14.456], [-3.844, 5.806, -13.572], [0.881, 2.803, -13.578], [0.83, 8.94, -13.547], [1.012, 5.718, -13.485], [3.183, 7.544, -12.992], [-1.423, 7.283, -12.946], [-1.419, 4.384, -12.655], [-1.434, 10.142, -12.442], [-2.729, 5.824, -11.823], [2.918, 5.874, -11.816], [-0.157, 5.781, -11.79], [-3.03, 6.237, -10.608], [3.003, 6.405, -10.601], [0.013, 6.278, -10.588], [-1.514, 3.419, -10.369], [1.619, 3.399, -10.358], [-0.08, 9.53, -10.357], [0.05, 2.404, -9.988], [1.48, 8.557, -9.958], [-1.513, 8.426, -9.789], [0.004, 0.565, -9.385], [1.512, 6.717, -9.347], [-1.523, 6.615, -9.301], [-0.022, 10.861, -8.918], [1.533, 4.726, -8.907], [-1.513, 4.697, -8.866], [3.043, 6.801, -8.095], [-3.063, 6.753, -8.072], [0.018, 6.759, -8.06], [3.035, 4.819, -7.474], [0.012, 4.805, -7.448], [-3.049, 4.807, -7.447], [0.006, 2.915, -7.16], [1.513, 9.045, -7.156], [-1.521, 9.055, -7.115], [1.52, 1.974, -6.761], [-0.004, 8.109, -6.754], [-1.518, 1.988, -6.76], [-1.52, 5.167, -6.292], [-0.008, 11.297, -6.297], [1.526, 5.174, -6.294], [3.038, 7.603, -5.028], [0.001, 7.594, -5.022], [-3.04, 7.594, -5.025], [-1.519, 4.751, -4.484], [0.0, 10.878, -4.484], [1.519, 4.751, -4.484], [-1.519, 9.885, -4.196], [0.0, 3.757, -4.196], [1.519, 9.885, -4.196], [-1.519, 7.976, -3.866], [0.0, 1.848, -3.866], [1.519, 7.976, -3.866], [-1.519, 6.085, -3.178], [0.0, 12.213, -3.178], [1.519, 6.085, -3.178], [3.038, 8.141, -2.462], [0.0, 8.141, -2.462], [-3.038, 8.141, -2.462], [3.038, 6.251, -1.775], [0.0, 6.251, -1.775], [-3.038, 6.251, -1.775], [3.038, 4.341, -1.445], [0.0, 4.341, -1.445], [-3.038, 4.341, -1.445], [-1.519, 3.348, -1.156], [0.0, 9.476, -1.156], [1.519, 3.348, -1.156], [-1.519, 6.604, -0.616], [0.0, 0.476, -0.616], [1.519, 6.604, -0.616], [-1.519, 2.88, 0.616], [0.0, 9.008, 0.616], [1.519, 2.88, 0.616], [-1.519, 6.136, 1.156], [0.0, 0.008, 1.156], [1.519, 6.136, 1.156], [3.038, 5.143, 1.445], [0.0, 5.143, 1.445], [-3.038, 5.143, 1.445], [-1.519, 9.361, 1.775], [0.0, 3.233, 1.775], [1.519, 9.361, 1.775], [-1.519, 7.471, 2.462], [0.0, 1.343, 2.462], [1.519, 7.471, 2.462], [-1.519, 3.399, 3.178], [0.0, 9.527, 3.178], [1.519, 3.399, 3.178], [3.038, 7.636, 3.866], [0.0, 7.636, 3.866], [-3.038, 7.636, 3.866], [3.038, 5.727, 4.196], [0.0, 5.727, 4.196], [-3.038, 5.727, 4.196], [-1.519, 4.734, 4.484], [0.0, 10.861, 4.484], [1.519, 4.734, 4.484], [-1.519, 8.009, 5.029], [0.002, 1.891, 5.023], [1.518, 8.019, 5.026], [-1.518, 4.317, 6.293], [-0.007, 10.442, 6.297], [1.526, 4.31, 6.294], [-0.002, 1.376, 6.754], [-1.516, 7.497, 6.761], [1.522, 7.51, 6.761], [3.038, 6.557, 7.114], [-3.042, 6.567, 7.156], [0.008, 6.569, 7.16], [-3.049, 4.677, 7.447], [0.014, 4.679, 7.449], [3.036, 4.666, 7.474], [0.02, 2.725, 8.06], [1.495, 8.858, 8.071], [-1.514, 8.81, 8.097], [-1.512, 4.785, 8.866], [1.536, 4.76, 8.908], [-0.022, 10.879, 8.916], [-1.521, 2.868, 9.301], [1.514, 2.766, 9.349], [0.006, 8.918, 9.385], [3.045, 7.185, 9.786], [-3.076, 7.053, 9.961], [0.049, 7.078, 9.989], [-0.08, 12.206, 10.354], [1.62, 6.084, 10.36], [-1.514, 6.06, 10.367], [0.017, 3.212, 10.587], [-1.551, 9.213, 10.601], [1.528, 9.378, 10.605], [-0.152, 3.697, 11.793], [-1.632, 9.732, 11.822], [1.825, 9.781, 11.824], [3.13, 5.47, 12.446], [-1.419, 5.097, 12.656], [-1.418, 2.199, 12.941], [-1.376, 8.063, 12.995], [1.014, 3.765, 13.492], [-3.725, 6.666, 13.56], [0.882, 6.678, 13.571], [0.712, 9.799, 13.574], [-0.394, 11.387, 14.456], [-2.666, 8.195, 14.528], [1.857, 8.272, 14.534], [-0.238, 5.22, 14.542], [3.077, 6.752, 15.448], [-1.466, 6.673, 15.495], [-1.474, 3.717, 15.432], [-1.491, 9.816, 15.44], [0.813, 8.429, 16.327], [0.827, 2.282, 16.31], [-3.803, 5.332, 16.29], [0.819, 5.336, 16.342], [-0.323, 6.866, 17.254], [-0.342, 0.737, 17.229], [-2.601, 3.83, 17.217], [1.969, 3.795, 17.247], [-1.448, 2.28, 18.155], [-1.45, 8.385, 18.184], [-1.47, 5.322, 18.18], [3.076, 5.33, 18.189], [0.822, 10.068, 19.014], [0.838, 3.909, 19.047], [-3.771, 6.99, 19.012], [0.815, 7.0, 19.021], [-0.302, 8.529, 19.966], [-0.334, 2.364, 19.967], [-2.61, 5.459, 19.945], [1.946, 5.456, 19.968], [-1.473, 3.893, 20.865], [-1.453, 10.037, 20.898], [-1.461, 6.983, 20.859], [3.035, 6.989, 20.912], [-3.75, 5.65, 21.706], [0.799, 5.565, 21.748], [0.796, 2.475, 21.76], [0.785, 8.63, 21.773]]}, "structure_relaxed_in_r2scan": {"lattice_angstrom": [[4.557, 6.128, 0.0], [-4.557, 6.128, 0.0], [-2.293, 2.816, 37.093]], "species": ["B", "B", "B", "B", "Pd", "Pd", "Pd", "Pd", "Pd", "Pd", "Pd", "Pd", "B", "B", "B", "O", "O", "O", "Ga", "Ga", "Ga", "O", "O", "O", "Ga", "Ga", "Ga", "O", "O", "O", "O", "O", "O", "Ga", "Ga", "Ga", "O", "O", "O", "Ga", "Ga", "Ga", "O", "O", "O", "O", "O", "O", "Ga", "Ga", "Ga", "O", "O", "O", "Ga", "Ga", "Ga", "O", "O", "O", "O", "O", "O", "Ga", "Ga", "Ga", "O", "O", "O", "Ga", "Ga", "Ga", "O", "O", "O", "O", "O", "O", "Ga", "Ga", "Ga", "O", "O", "O", "Ga", "Ga", "Ga", "O", "O", "O", "O", "O", "O", "Ga", "Ga", "Ga", "O", "O", "O", "Ga", "Ga", "Ga", "O", "O", "O", "O", "O", "O", "Ga", "Ga", "Ga", "O", "O", "O", "Ga", "Ga", "Ga", "O", "O", "O", "O", "O", "O", "Ga", "Ga", "Ga", "O", "O", "O", "Ga", "Ga", "Ga", "O", "O", "O", "B", "B", "B", "Pd", "Pd", "Pd", "Pd", "Pd", "Pd", "Pd", "Pd", "B", "B", "B", "B", "Pd", "Pd", "Pd", "Pd", "Pd", "Pd", "Pd", "Pd", "B", "B", "B", "B", "Pd", "Pd", "Pd", "Pd", "Pd", "Pd", "Pd", "Pd", "B", "B", "B", "B", "Pd", "Pd", "Pd", "Pd", "Pd", "Pd", "Pd", "Pd"], "cartesian_positions_angstrom": [[-0.251, 4.276, -14.496], [-2.682, 7.337, -14.515], [1.887, 7.421, -14.485], [-0.362, 10.308, -14.403], [-3.817, 5.801, -13.571], [0.897, 2.801, -13.58], [0.858, 8.935, -13.479], [1.03, 5.72, -13.457], [3.22, 7.554, -12.982], [-1.418, 7.309, -12.886], [-1.416, 4.404, -12.64], [-1.442, 10.169, -12.432], [-2.73, 5.842, -11.812], [2.876, 5.909, -11.817], [-0.172, 5.82, -11.796], [-3.034, 6.236, -10.588], [3.002, 6.403, -10.583], [0.006, 6.29, -10.574], [-1.52, 3.428, -10.388], [1.636, 3.397, -10.382], [-0.09, 9.515, -10.381], [0.052, 2.415, -9.968], [1.479, 8.568, -9.913], [-1.513, 8.427, -9.736], [0.003, 0.571, -9.394], [1.509, 6.725, -9.349], [-1.522, 6.617, -9.3], [-0.024, 10.863, -8.885], [1.532, 4.735, -8.868], [-1.514, 4.705, -8.826], [3.044, 6.811, -8.084], [-3.066, 6.761, -8.057], [0.019, 6.766, -8.042], [3.036, 4.83, -7.482], [0.015, 4.818, -7.453], [-3.051, 4.818, -7.456], [0.006, 2.934, -7.105], [1.513, 9.065, -7.096], [-1.522, 9.074, -7.059], [1.521, 1.978, -6.765], [-0.006, 8.115, -6.757], [-1.518, 1.993, -6.763], [-1.52, 5.18, -6.272], [-0.008, 11.308, -6.278], [1.528, 5.186, -6.274], [3.039, 7.618, -5.013], [0.001, 7.61, -5.007], [-3.04, 7.61, -5.011], [-1.519, 4.751, -4.484], [0.0, 10.878, -4.484], [1.519, 4.751, -4.484], [-1.519, 9.885, -4.196], [0.0, 3.757, -4.196], [1.519, 9.885, -4.196], [-1.519, 7.976, -3.866], [0.0, 1.848, -3.866], [1.519, 7.976, -3.866], [-1.519, 6.085, -3.178], [0.0, 12.213, -3.178], [1.519, 6.085, -3.178], [3.038, 8.141, -2.462], [0.0, 8.141, -2.462], [-3.038, 8.141, -2.462], [3.038, 6.251, -1.775], [0.0, 6.251, -1.775], [-3.038, 6.251, -1.775], [3.038, 4.341, -1.445], [0.0, 4.341, -1.445], [-3.038, 4.341, -1.445], [-1.519, 3.348, -1.156], [0.0, 9.476, -1.156], [1.519, 3.348, -1.156], [-1.519, 6.604, -0.616], [0.0, 0.476, -0.616], [1.519, 6.604, -0.616], [-1.519, 2.88, 0.616], [0.0, 9.008, 0.616], [1.519, 2.88, 0.616], [-1.519, 6.136, 1.156], [0.0, 0.008, 1.156], [1.519, 6.136, 1.156], [3.038, 5.143, 1.445], [0.0, 5.143, 1.445], [-3.038, 5.143, 1.445], [-1.519, 9.361, 1.775], [0.0, 3.233, 1.775], [1.519, 9.361, 1.775], [-1.519, 7.471, 2.462], [0.0, 1.343, 2.462], [1.519, 7.471, 2.462], [-1.519, 3.399, 3.178], [0.0, 9.527, 3.178], [1.519, 3.399, 3.178], [3.038, 7.636, 3.866], [0.0, 7.636, 3.866], [-3.038, 7.636, 3.866], [3.038, 5.727, 4.196], [0.0, 5.727, 4.196], [-3.038, 5.727, 4.196], [-1.519, 4.734, 4.484], [0.0, 10.861, 4.484], [1.519, 4.734, 4.484], [-1.519, 7.995, 5.013], [0.001, 1.876, 5.007], [1.517, 8.004, 5.011], [-1.52, 4.304, 6.272], [-0.009, 10.432, 6.279], [1.527, 4.298, 6.275], [-0.006, 1.372, 6.758], [-1.518, 7.493, 6.763], [1.521, 7.509, 6.765], [3.035, 6.54, 7.059], [-3.045, 6.549, 7.097], [0.006, 6.552, 7.105], [-3.052, 4.668, 7.455], [0.014, 4.668, 7.453], [3.035, 4.656, 7.482], [0.02, 2.721, 8.043], [1.491, 8.854, 8.057], [-1.515, 8.802, 8.084], [-1.514, 4.781, 8.826], [1.532, 4.752, 8.87], [-0.024, 10.878, 8.883], [-1.522, 2.872, 9.302], [1.51, 2.762, 9.352], [0.003, 8.915, 9.393], [3.042, 7.189, 9.732], [-3.082, 7.047, 9.915], [0.05, 7.071, 9.964], [-0.094, 12.226, 10.376], [1.633, 6.094, 10.378], [-1.523, 6.06, 10.389], [0.009, 3.2, 10.576], [-1.553, 9.209, 10.588], [1.522, 9.378, 10.588], [-0.17, 3.665, 11.801], [-1.678, 9.713, 11.819], [1.827, 9.786, 11.808], [3.104, 5.457, 12.426], [-1.416, 5.083, 12.64], [-1.418, 2.183, 12.888], [-1.366, 8.059, 12.983], [1.025, 3.785, 13.466], [-3.716, 6.674, 13.502], [0.885, 6.707, 13.577], [0.724, 9.809, 13.564], [-0.378, 11.421, 14.412], [-2.692, 8.203, 14.495], [1.877, 8.287, 14.515], [-0.262, 5.235, 14.5], [3.087, 6.765, 15.417], [-1.45, 6.705, 15.457], [-1.485, 3.718, 15.395], [-1.505, 9.84, 15.368], [0.819, 8.413, 16.307], [0.838, 2.274, 16.29], [-3.775, 5.349, 16.226], [0.808, 5.315, 16.3], [-0.312, 6.862, 17.217], [-0.329, 0.74, 17.187], [-2.614, 3.835, 17.169], [1.984, 3.797, 17.19], [-1.428, 2.3, 18.087], [-1.434, 8.39, 18.132], [-1.477, 5.334, 18.12], [3.086, 5.333, 18.123], [0.833, 10.04, 18.975], [0.865, 3.882, 19.006], [-3.774, 6.971, 18.975], [0.827, 6.984, 18.983], [-0.296, 8.505, 19.927], [-0.339, 2.355, 19.914], [-2.608, 5.446, 19.888], [1.965, 5.442, 19.907], [-1.466, 3.896, 20.783], [-1.44, 10.032, 20.819], [-1.462, 6.974, 20.812], [3.053, 6.976, 20.865], [-3.74, 5.618, 21.647], [0.818, 5.529, 21.679], [0.791, 2.471, 21.696], [0.769, 8.584, 21.743]]}}, {"contact_face": "(011)", "contact_strains_percent": [1.8, -3.3], "area_angstrom2": 55.9, "formula": "B22Ga48O72Pd40", "electron_barrier_eV": 0.44, "hole_barrier_eV": 3.74, "interface_energy_J_per_m2": 1.04, "k_mesh": [4, 4, 1], "largest_force_eV_per_angstrom": 0.106, "relaxation_settled": true, "thickest_mixed_layer_angstrom": 0.0, "contact_atoms": 62, "contact_atoms_over_3.6_angstrom_from_the_semiconductors": 40, "structure_from_the_learned_potential": {"lattice_angstrom": [[4.557, 6.128, 0.0], [-4.557, 6.128, 0.0], [-2.319, 2.094, 37.196]], "species": ["B", "B", "B", "B", "Pd", "Pd", "Pd", "Pd", "Pd", "Pd", "Pd", "Pd", "B", "B", "B", "O", "O", "O", "Ga", "Ga", "Ga", "O", "O", "O", "Ga", "Ga", "Ga", "O", "O", "O", "O", "O", "O", "Ga", "Ga", "Ga", "O", "O", "O", "Ga", "Ga", "Ga", "O", "O", "O", "O", "O", "O", "Ga", "Ga", "Ga", "O", "O", "O", "Ga", "Ga", "Ga", "O", "O", "O", "O", "O", "O", "Ga", "Ga", "Ga", "O", "O", "O", "Ga", "Ga", "Ga", "O", "O", "O", "O", "O", "O", "Ga", "Ga", "Ga", "O", "O", "O", "Ga", "Ga", "Ga", "O", "O", "O", "O", "O", "O", "Ga", "Ga", "Ga", "O", "O", "O", "Ga", "Ga", "Ga", "O", "O", "O", "O", "O", "O", "Ga", "Ga", "Ga", "O", "O", "O", "Ga", "Ga", "Ga", "O", "O", "O", "O", "O", "O", "Ga", "Ga", "Ga", "O", "O", "O", "Ga", "Ga", "Ga", "O", "O", "O", "B", "B", "B", "Pd", "Pd", "Pd", "Pd", "Pd", "Pd", "Pd", "Pd", "B", "B", "B", "B", "Pd", "Pd", "Pd", "Pd", "Pd", "Pd", "Pd", "Pd", "B", "B", "B", "B", "Pd", "Pd", "Pd", "Pd", "Pd", "Pd", "Pd", "Pd", "B", "B", "B", "B", "Pd", "Pd", "Pd", "Pd", "Pd", "Pd", "Pd", "Pd"], "cartesian_positions_angstrom": [[-0.235, 4.242, -14.542], [-2.691, 7.316, -14.543], [1.882, 7.4, -14.504], [-0.393, 10.36, -14.469], [0.818, 8.965, -13.564], [0.87, 2.793, -13.573], [-3.842, 5.826, -13.566], [1.018, 5.71, -13.481], [3.161, 7.551, -12.967], [-1.412, 7.282, -12.95], [-1.42, 4.382, -12.651], [-1.435, 10.134, -12.443], [-2.724, 5.823, -11.822], [2.907, 5.86, -11.812], [-0.158, 5.777, -11.786], [-3.026, 6.239, -10.609], [3.002, 6.403, -10.603], [0.011, 6.278, -10.586], [-1.514, 3.418, -10.364], [1.618, 3.398, -10.359], [-0.08, 9.53, -10.359], [0.049, 2.403, -9.987], [1.479, 8.556, -9.958], [-1.513, 8.429, -9.785], [0.006, 0.564, -9.386], [1.511, 6.717, -9.346], [-1.524, 6.617, -9.301], [-0.022, 10.861, -8.919], [1.533, 4.726, -8.908], [-1.513, 4.697, -8.865], [3.043, 6.801, -8.097], [-3.063, 6.754, -8.071], [0.018, 6.76, -8.06], [3.035, 4.819, -7.474], [0.012, 4.806, -7.447], [-3.049, 4.808, -7.447], [0.006, 2.916, -7.159], [1.514, 9.046, -7.156], [-1.521, 9.056, -7.116], [1.52, 1.974, -6.76], [-1.518, 1.987, -6.761], [-0.004, 8.109, -6.753], [-1.52, 5.168, -6.291], [-0.008, 11.297, -6.297], [1.526, 5.175, -6.294], [3.038, 7.602, -5.029], [0.001, 7.593, -5.022], [-3.04, 7.592, -5.026], [-1.519, 4.751, -4.484], [0.0, 10.878, -4.484], [1.519, 4.751, -4.484], [-1.519, 9.885, -4.196], [0.0, 3.757, -4.196], [1.519, 9.885, -4.196], [-1.519, 7.976, -3.866], [0.0, 1.848, -3.866], [1.519, 7.976, -3.866], [-1.519, 6.085, -3.178], [0.0, 12.213, -3.178], [1.519, 6.085, -3.178], [3.038, 8.141, -2.462], [0.0, 8.141, -2.462], [-3.038, 8.141, -2.462], [3.038, 6.251, -1.775], [0.0, 6.251, -1.775], [-3.038, 6.251, -1.775], [3.038, 4.341, -1.445], [0.0, 4.341, -1.445], [-3.038, 4.341, -1.445], [-1.519, 3.348, -1.156], [0.0, 9.476, -1.156], [1.519, 3.348, -1.156], [-1.519, 6.604, -0.616], [0.0, 0.476, -0.616], [1.519, 6.604, -0.616], [-1.519, 2.88, 0.616], [0.0, 9.008, 0.616], [1.519, 2.88, 0.616], [-1.519, 6.136, 1.156], [0.0, 0.008, 1.156], [1.519, 6.136, 1.156], [3.038, 5.143, 1.445], [0.0, 5.143, 1.445], [-3.038, 5.143, 1.445], [-1.519, 9.361, 1.775], [0.0, 3.233, 1.775], [1.519, 9.361, 1.775], [-1.519, 7.471, 2.462], [0.0, 1.343, 2.462], [1.519, 7.471, 2.462], [-1.519, 3.399, 3.178], [0.0, 9.527, 3.178], [1.519, 3.399, 3.178], [3.038, 7.636, 3.866], [0.0, 7.636, 3.866], [-3.038, 7.636, 3.866], [3.038, 5.727, 4.196], [0.0, 5.727, 4.196], [-3.038, 5.727, 4.196], [-1.519, 4.734, 4.484], [0.0, 10.861, 4.484], [1.519, 4.734, 4.484], [-1.519, 8.01, 5.03], [0.002, 1.893, 5.026], [1.518, 8.02, 5.022], [-1.52, 4.316, 6.291], [-0.008, 10.438, 6.294], [1.527, 4.315, 6.297], [-1.519, 7.498, 6.761], [1.524, 7.503, 6.753], [0.001, 1.383, 6.76], [3.042, 6.557, 7.112], [0.006, 6.566, 7.155], [-3.043, 6.568, 7.158], [0.01, 4.675, 7.446], [-3.051, 4.678, 7.447], [3.041, 4.666, 7.474], [1.5, 8.852, 8.059], [0.024, 2.73, 8.072], [-1.524, 8.811, 8.098], [-1.525, 4.785, 8.864], [-0.015, 10.887, 8.906], [1.54, 4.751, 8.918], [-1.516, 2.865, 9.3], [0.007, 8.894, 9.347], [1.513, 2.792, 9.387], [3.034, 7.18, 9.78], [0.04, 7.054, 9.96], [-3.086, 7.08, 9.988], [1.601, 6.08, 10.357], [4.461, 6.083, 10.358], [-1.522, 6.061, 10.361], [1.507, 9.336, 10.584], [-1.482, 9.217, 10.603], [-0.011, 3.246, 10.608], [1.682, 9.831, 11.784], [-1.388, 9.747, 11.818], [-0.306, 3.649, 11.826], [2.952, 5.478, 12.449], [-1.614, 5.1, 12.65], [2.928, 8.326, 12.953], [-1.639, 8.054, 12.97], [0.508, 9.9, 13.486], [0.808, 3.648, 13.568], [-3.905, 6.685, 13.575], [0.699, 6.635, 13.568], [1.916, 5.243, 14.468], [-0.354, 8.211, 14.502], [-0.346, 2.16, 14.544], [-2.796, 5.24, 14.541], [3.026, 6.742, 15.452], [-1.549, 6.689, 15.477], [-1.577, 3.72, 15.439], [-1.568, 9.789, 15.429], [0.71, 11.165, 16.331], [0.777, 5.075, 16.29], [0.722, 2.018, 16.33], [0.717, 8.138, 16.302], [1.89, 3.559, 17.235], [1.882, 9.674, 17.236], [4.149, 6.611, 17.242], [-0.388, 6.599, 17.235], [3.029, 5.092, 18.186], [-1.52, 5.082, 18.175], [2.999, 8.15, 18.167], [-1.547, 8.147, 18.164], [0.756, 9.555, 19.033], [0.766, 3.422, 19.031], [-3.83, 6.492, 19.022], [0.737, 6.478, 19.012], [-2.676, 8.025, 19.958], [1.871, 8.012, 19.96], [-0.406, 11.104, 19.962], [-0.386, 4.962, 19.955], [-1.508, 9.562, 20.894], [-1.518, 3.427, 20.867], [2.987, 6.498, 20.909], [-1.502, 6.536, 20.866], [0.774, 7.91, 21.771], [0.786, 1.728, 21.758], [0.754, 11.015, 21.721], [0.738, 4.826, 21.745]]}, "structure_relaxed_in_r2scan": {"lattice_angstrom": [[4.557, 6.128, 0.0], [-4.557, 6.128, 0.0], [-2.338, 2.085, 37.088]], "species": ["B", "B", "B", "B", "Pd", "Pd", "Pd", "Pd", "Pd", "Pd", "Pd", "Pd", "B", "B", "B", "O", "O", "O", "Ga", "Ga", "Ga", "O", "O", "O", "Ga", "Ga", "Ga", "O", "O", "O", "O", "O", "O", "Ga", "Ga", "Ga", "O", "O", "O", "Ga", "Ga", "Ga", "O", "O", "O", "O", "O", "O", "Ga", "Ga", "Ga", "O", "O", "O", "Ga", "Ga", "Ga", "O", "O", "O", "O", "O", "O", "Ga", "Ga", "Ga", "O", "O", "O", "Ga", "Ga", "Ga", "O", "O", "O", "O", "O", "O", "Ga", "Ga", "Ga", "O", "O", "O", "Ga", "Ga", "Ga", "O", "O", "O", "O", "O", "O", "Ga", "Ga", "Ga", "O", "O", "O", "Ga", "Ga", "Ga", "O", "O", "O", "O", "O", "O", "Ga", "Ga", "Ga", "O", "O", "O", "Ga", "Ga", "Ga", "O", "O", "O", "O", "O", "O", "Ga", "Ga", "Ga", "O", "O", "O", "Ga", "Ga", "Ga", "O", "O", "O", "B", "B", "B", "Pd", "Pd", "Pd", "Pd", "Pd", "Pd", "Pd", "Pd", "B", "B", "B", "B", "Pd", "Pd", "Pd", "Pd", "Pd", "Pd", "Pd", "Pd", "B", "B", "B", "B", "Pd", "Pd", "Pd", "Pd", "Pd", "Pd", "Pd", "Pd", "B", "B", "B", "B", "Pd", "Pd", "Pd", "Pd", "Pd", "Pd", "Pd", "Pd"], "cartesian_positions_angstrom": [[-0.254, 4.301, -14.495], [-2.679, 7.369, -14.497], [1.882, 7.456, -14.473], [-0.359, 10.363, -14.42], [0.852, 8.98, -13.481], [0.889, 2.842, -13.558], [-3.807, 5.836, -13.551], [1.035, 5.761, -13.475], [3.216, 7.582, -12.959], [-1.413, 7.31, -12.878], [-1.397, 4.393, -12.624], [-1.432, 10.156, -12.446], [-2.724, 5.779, -11.797], [2.906, 5.896, -11.826], [-0.157, 5.825, -11.793], [-3.026, 6.232, -10.591], [2.999, 6.405, -10.596], [0.009, 6.291, -10.572], [-1.525, 3.422, -10.373], [1.622, 3.384, -10.403], [-0.097, 9.522, -10.369], [0.045, 2.406, -9.956], [1.469, 8.567, -9.912], [-1.518, 8.425, -9.75], [0.003, 0.566, -9.393], [1.509, 6.72, -9.349], [-1.524, 6.617, -9.297], [-0.026, 10.863, -8.89], [1.531, 4.731, -8.878], [-1.514, 4.702, -8.825], [3.041, 6.808, -8.086], [-3.067, 6.758, -8.058], [0.018, 6.764, -8.043], [3.032, 4.826, -7.484], [0.015, 4.814, -7.454], [-3.05, 4.817, -7.45], [0.005, 2.931, -7.107], [1.513, 9.062, -7.101], [-1.522, 9.07, -7.068], [1.52, 1.977, -6.765], [-1.519, 1.99, -6.763], [-0.006, 8.114, -6.756], [-1.519, 5.179, -6.272], [-0.01, 11.303, -6.282], [1.527, 5.182, -6.277], [3.038, 7.616, -5.015], [0.001, 7.609, -5.009], [-3.04, 7.608, -5.013], [-1.519, 4.751, -4.484], [0.0, 10.878, -4.484], [1.519, 4.751, -4.484], [-1.519, 9.885, -4.196], [0.0, 3.757, -4.196], [1.519, 9.885, -4.196], [-1.519, 7.976, -3.866], [0.0, 1.848, -3.866], [1.519, 7.976, -3.866], [-1.519, 6.085, -3.178], [0.0, 12.213, -3.178], [1.519, 6.085, -3.178], [3.038, 8.141, -2.462], [0.0, 8.141, -2.462], [-3.038, 8.141, -2.462], [3.038, 6.251, -1.775], [0.0, 6.251, -1.775], [-3.038, 6.251, -1.775], [3.038, 4.341, -1.445], [0.0, 4.341, -1.445], [-3.038, 4.341, -1.445], [-1.519, 3.348, -1.156], [0.0, 9.476, -1.156], [1.519, 3.348, -1.156], [-1.519, 6.604, -0.616], [0.0, 0.476, -0.616], [1.519, 6.604, -0.616], [-1.519, 2.88, 0.616], [0.0, 9.008, 0.616], [1.519, 2.88, 0.616], [-1.519, 6.136, 1.156], [0.0, 0.008, 1.156], [1.519, 6.136, 1.156], [3.038, 5.143, 1.445], [0.0, 5.143, 1.445], [-3.038, 5.143, 1.445], [-1.519, 9.361, 1.775], [0.0, 3.233, 1.775], [1.519, 9.361, 1.775], [-1.519, 7.471, 2.462], [0.0, 1.343, 2.462], [1.519, 7.471, 2.462], [-1.519, 3.399, 3.178], [0.0, 9.527, 3.178], [1.519, 3.399, 3.178], [3.038, 7.636, 3.866], [0.0, 7.636, 3.866], [-3.038, 7.636, 3.866], [3.038, 5.727, 4.196], [0.0, 5.727, 4.196], [-3.038, 5.727, 4.196], [-1.519, 4.734, 4.484], [0.0, 10.861, 4.484], [1.519, 4.734, 4.484], [-1.519, 7.996, 5.015], [0.002, 1.876, 5.013], [1.518, 8.003, 5.009], [-1.518, 4.306, 6.273], [-0.007, 10.43, 6.277], [1.531, 4.31, 6.283], [-1.518, 7.494, 6.764], [1.526, 7.5, 6.757], [0.0, 1.38, 6.766], [3.043, 6.542, 7.069], [0.007, 6.55, 7.103], [-3.042, 6.553, 7.108], [0.013, 4.667, 7.451], [-3.052, 4.67, 7.455], [3.046, 4.658, 7.485], [1.503, 8.849, 8.045], [0.031, 2.727, 8.06], [-1.52, 8.804, 8.088], [-1.521, 4.783, 8.827], [-0.009, 10.881, 8.879], [1.548, 4.749, 8.892], [-1.512, 2.869, 9.3], [0.012, 8.893, 9.352], [1.519, 2.79, 9.395], [3.04, 7.188, 9.75], [0.054, 7.046, 9.915], [-3.08, 7.078, 9.958], [1.621, 6.091, 10.371], [4.458, 6.1, 10.404], [-1.51, 6.063, 10.376], [1.513, 9.322, 10.576], [-1.478, 9.206, 10.6], [-0.008, 3.251, 10.594], [1.682, 9.789, 11.797], [-1.388, 9.716, 11.829], [-0.309, 3.704, 11.802], [2.959, 5.457, 12.449], [-1.634, 5.093, 12.629], [2.94, 8.303, 12.886], [-1.686, 8.032, 12.967], [0.495, 9.855, 13.482], [0.779, 3.65, 13.556], [-3.918, 6.644, 13.567], [0.677, 6.632, 13.49], [1.89, 5.25, 14.426], [-0.352, 8.159, 14.481], [-0.348, 2.119, 14.504], [-2.773, 5.186, 14.502], [3.003, 6.728, 15.413], [-1.557, 6.652, 15.439], [-1.6, 3.658, 15.395], [-1.609, 9.745, 15.358], [0.694, 11.155, 16.273], [0.763, 5.068, 16.247], [0.699, 2.023, 16.305], [0.696, 8.128, 16.283], [1.882, 3.555, 17.182], [1.86, 9.668, 17.195], [4.143, 6.594, 17.19], [-0.407, 6.579, 17.194], [3.026, 5.078, 18.132], [-1.529, 5.068, 18.13], [2.976, 8.131, 18.096], [-1.567, 8.132, 18.092], [0.761, 9.568, 19.005], [0.775, 3.441, 19.002], [-3.835, 6.504, 18.967], [0.725, 6.493, 18.965], [-2.666, 8.032, 19.902], [1.869, 8.017, 19.915], [-0.399, 11.121, 19.902], [-0.392, 4.977, 19.906], [-1.504, 9.572, 20.813], [-1.506, 3.421, 20.791], [2.988, 6.504, 20.849], [-1.501, 6.544, 20.823], [0.801, 7.954, 21.738], [0.794, 1.787, 21.701], [0.75, 11.048, 21.657], [0.748, 4.843, 21.683]]}}, {"contact_face": "(010)", "contact_strains_percent": [-2.6, -3.3], "area_angstrom2": 55.9, "formula": "B22Ga48O73Pd40", "electron_barrier_eV": 0.49, "hole_barrier_eV": 3.7, "interface_energy_J_per_m2": 1.03, "rough_electron_barriers_at_the_semiconductors_upper_and_lower_faces_from_the_field_in_its_middle_eV": [0.31, 0.67], "k_mesh": [4, 4, 1], "largest_force_eV_per_angstrom": 0.047, "relaxation_settled": true, "thickest_mixed_layer_angstrom": 0.0, "contact_atoms": 62, "contact_atoms_over_3.6_angstrom_from_the_semiconductors": 39, "structure_from_the_learned_potential": {"lattice_angstrom": [[4.557, 6.128, 0.0], [-4.557, 6.128, 0.0], [2.439, 2.799, 37.198]], "species": ["B", "B", "B", "B", "Pd", "Pd", "Pd", "Pd", "Pd", "Pd", "Pd", "Pd", "B", "B", "B", "O", "O", "O", "Ga", "Ga", "Ga", "O", "O", "O", "Ga", "Ga", "Ga", "O", "O", "O", "O", "O", "O", "Ga", "Ga", "Ga", "O", "O", "O", "Ga", "Ga", "Ga", "O", "O", "O", "O", "O", "O", "Ga", "Ga", "Ga", "O", "O", "O", "Ga", "Ga", "Ga", "O", "O", "O", "O", "O", "O", "Ga", "Ga", "Ga", "O", "O", "O", "Ga", "Ga", "Ga", "O", "O", "O", "O", "O", "O", "Ga", "Ga", "Ga", "O", "O", "O", "Ga", "Ga", "Ga", "O", "O", "O", "O", "O", "O", "Ga", "Ga", "Ga", "O", "O", "O", "Ga", "Ga", "Ga", "O", "O", "O", "O", "O", "O", "Ga", "Ga", "Ga", "O", "O", "O", "Ga", "Ga", "Ga", "O", "O", "O", "O", "O", "O", "Ga", "Ga", "Ga", "Ga", "O", "O", "Ga", "O", "O", "O", "O", "O", "Ga", "B", "B", "B", "Pd", "Pd", "Pd", "Pd", "Pd", "Pd", "Pd", "Pd", "B", "B", "B", "B", "Pd", "Pd", "Pd", "Pd", "Pd", "Pd", "Pd", "Pd", "B", "B", "B", "B", "Pd", "Pd", "Pd", "Pd", "Pd", "Pd", "Pd", "Pd", "B", "B", "B", "B", "Pd", "Pd", "Pd", "Pd", "Pd", "Pd", "Pd", "Pd"], "cartesian_positions_angstrom": [[3.139, 7.269, -14.538], [-1.343, 7.644, -14.549], [-1.096, 4.348, -14.524], [0.832, 4.303, -14.413], [-2.236, 5.899, -13.651], [2.238, 8.993, -13.752], [2.131, 2.941, -13.488], [1.937, 5.877, -13.434], [-0.068, 7.726, -12.95], [-0.108, 1.174, -12.93], [-0.056, 10.554, -12.675], [-0.153, 4.078, -12.388], [-3.28, 5.806, -11.858], [0.148, 5.986, -11.851], [3.252, 5.846, -11.808], [-3.033, 6.233, -10.637], [0.036, 6.432, -10.603], [3.029, 6.218, -10.565], [-0.014, 9.542, -10.39], [1.397, 3.403, -10.35], [-1.44, 3.413, -10.327], [-1.584, 8.547, -9.986], [1.555, 8.558, -9.975], [-0.01, 2.278, -9.785], [-1.525, 6.703, -9.388], [1.528, 6.715, -9.352], [0.001, 0.47, -9.309], [-1.503, 4.741, -8.894], [1.486, 4.724, -8.902], [0.0, 10.814, -8.876], [-0.005, 6.807, -8.098], [-3.017, 6.755, -8.08], [3.017, 6.751, -8.059], [-0.001, 4.825, -7.465], [3.022, 4.803, -7.45], [-3.026, 4.807, -7.448], [1.528, 9.044, -7.156], [-1.528, 9.044, -7.158], [-0.002, 2.929, -7.112], [1.514, 1.972, -6.765], [-0.001, 8.118, -6.762], [-1.515, 1.974, -6.754], [-1.514, 5.178, -6.29], [-0.0, 11.29, -6.296], [1.512, 5.176, -6.292], [3.037, 7.592, -5.021], [-0.0, 7.606, -5.029], [-3.038, 7.594, -5.027], [-1.519, 4.751, -4.484], [0.0, 10.878, -4.484], [1.519, 4.751, -4.484], [-1.519, 9.885, -4.196], [0.0, 3.757, -4.196], [1.519, 9.885, -4.196], [-1.519, 7.976, -3.866], [0.0, 1.848, -3.866], [1.519, 7.976, -3.866], [-1.519, 6.085, -3.178], [0.0, 12.213, -3.178], [1.519, 6.085, -3.178], [3.038, 8.141, -2.462], [0.0, 8.141, -2.462], [-3.038, 8.141, -2.462], [3.038, 6.251, -1.775], [0.0, 6.251, -1.775], [-3.038, 6.251, -1.775], [3.038, 4.341, -1.445], [0.0, 4.341, -1.445], [-3.038, 4.341, -1.445], [-1.519, 3.348, -1.156], [0.0, 9.476, -1.156], [1.519, 3.348, -1.156], [-1.519, 6.604, -0.616], [0.0, 0.476, -0.616], [1.519, 6.604, -0.616], [-1.519, 2.88, 0.616], [0.0, 9.008, 0.616], [1.519, 2.88, 0.616], [-1.519, 6.136, 1.156], [0.0, 0.008, 1.156], [1.519, 6.136, 1.156], [3.038, 5.143, 1.445], [0.0, 5.143, 1.445], [-3.038, 5.143, 1.445], [-1.519, 9.361, 1.775], [0.0, 3.233, 1.775], [1.519, 9.361, 1.775], [-1.519, 7.471, 2.462], [0.0, 1.343, 2.462], [1.519, 7.471, 2.462], [-1.519, 3.399, 3.178], [0.0, 9.527, 3.178], [1.519, 3.399, 3.178], [3.038, 7.636, 3.866], [0.0, 7.636, 3.866], [-3.038, 7.636, 3.866], [3.038, 5.727, 4.196], [0.0, 5.727, 4.196], [-3.038, 5.727, 4.196], [-1.519, 4.734, 4.484], [0.0, 10.861, 4.484], [1.519, 4.734, 4.484], [-1.52, 8.002, 5.056], [0.003, 1.864, 5.044], [1.518, 8.003, 5.052], [-1.527, 4.24, 6.244], [-0.018, 10.464, 6.313], [1.548, 4.255, 6.258], [0.007, 1.361, 6.784], [1.513, 7.554, 6.815], [-1.519, 7.557, 6.821], [3.023, 6.588, 7.199], [-0.002, 6.589, 7.183], [-3.019, 6.571, 7.204], [0.019, 4.618, 7.318], [-3.019, 4.684, 7.422], [2.998, 4.699, 7.482], [0.043, 2.651, 8.131], [1.508, 8.911, 8.151], [-1.539, 8.864, 8.206], [-1.414, 4.792, 8.713], [1.401, 4.83, 8.812], [-0.013, 10.978, 8.892], [-0.003, 9.017, 9.408], [-1.434, 2.943, 9.399], [1.471, 3.004, 9.534], [-0.188, 5.446, 10.009], [2.991, 7.32, 10.102], [0.185, 7.256, 10.209], [4.339, 6.094, 10.287], [-3.151, 7.334, 10.365], [0.004, 3.629, 10.643], [-1.478, 9.546, 10.694], [1.642, 9.464, 10.787], [-1.916, 5.504, 11.242], [1.652, 7.39, 11.447], [-2.755, 6.656, 11.512], [-2.743, 4.402, 11.685], [-1.201, 10.028, 11.896], [0.081, 11.594, 12.619], [0.002, 2.751, 12.846], [0.16, 5.686, 13.029], [0.024, 8.694, 13.097], [-2.36, 7.184, 13.639], [2.334, 4.118, 13.713], [2.385, 7.133, 13.79], [-2.311, 4.097, 13.824], [-1.006, 2.58, 14.54], [-1.198, 5.673, 14.566], [3.489, 5.611, 14.65], [-1.23, 8.664, 14.7], [-0.016, 7.154, 15.524], [0.007, 10.21, 15.533], [0.087, 1.022, 15.434], [0.048, 4.144, 15.472], [-2.224, 5.631, 16.484], [-2.244, 8.707, 16.529], [2.321, 5.642, 16.467], [2.328, 8.678, 16.412], [-3.383, 7.15, 17.309], [1.133, 4.133, 17.309], [1.171, 7.179, 17.304], [1.207, 10.197, 17.306], [0.023, 5.66, 18.187], [0.044, 8.694, 18.191], [0.032, 11.744, 18.122], [0.004, 2.562, 18.101], [-2.31, 7.174, 19.193], [2.311, 4.085, 19.13], [2.332, 7.155, 19.114], [-2.232, 4.119, 19.137], [-1.124, 5.662, 20.051], [-1.148, 8.688, 20.074], [3.488, 5.625, 19.927], [-1.08, 2.562, 19.93], [0.104, 7.185, 20.834], [0.066, 10.234, 20.797], [-0.101, 1.04, 21.008], [0.046, 4.09, 20.784], [-2.265, 5.801, 21.797], [-2.299, 8.589, 21.83], [2.338, 5.459, 21.764], [2.324, 8.835, 21.771]]}, "structure_relaxed_in_r2scan": {"lattice_angstrom": [[4.557, 6.128, 0.0], [-4.557, 6.128, 0.0], [2.424, 2.767, 37.156]], "species": ["B", "B", "B", "B", "Pd", "Pd", "Pd", "Pd", "Pd", "Pd", "Pd", "Pd", "B", "B", "B", "O", "O", "O", "Ga", "Ga", "Ga", "O", "O", "O", "Ga", "Ga", "Ga", "O", "O", "O", "O", "O", "O", "Ga", "Ga", "Ga", "O", "O", "O", "Ga", "Ga", "Ga", "O", "O", "O", "O", "O", "O", "Ga", "Ga", "Ga", "O", "O", "O", "Ga", "Ga", "Ga", "O", "O", "O", "O", "O", "O", "Ga", "Ga", "Ga", "O", "O", "O", "Ga", "Ga", "Ga", "O", "O", "O", "O", "O", "O", "Ga", "Ga", "Ga", "O", "O", "O", "Ga", "Ga", "Ga", "O", "O", "O", "O", "O", "O", "Ga", "Ga", "Ga", "O", "O", "O", "Ga", "Ga", "Ga", "O", "O", "O", "O", "O", "O", "Ga", "Ga", "Ga", "O", "O", "O", "Ga", "Ga", "Ga", "O", "O", "O", "O", "O", "O", "Ga", "Ga", "Ga", "Ga", "O", "O", "Ga", "O", "O", "O", "O", "O", "Ga", "B", "B", "B", "Pd", "Pd", "Pd", "Pd", "Pd", "Pd", "Pd", "Pd", "B", "B", "B", "B", "Pd", "Pd", "Pd", "Pd", "Pd", "Pd", "Pd", "Pd", "B", "B", "B", "B", "Pd", "Pd", "Pd", "Pd", "Pd", "Pd", "Pd", "Pd", "B", "B", "B", "B", "Pd", "Pd", "Pd", "Pd", "Pd", "Pd", "Pd", "Pd"], "cartesian_positions_angstrom": [[3.172, 7.329, -14.52], [-1.353, 7.654, -14.549], [-1.063, 4.375, -14.469], [0.865, 4.326, -14.371], [-2.187, 5.933, -13.597], [2.285, 9.019, -13.657], [2.189, 2.983, -13.479], [1.985, 5.912, -13.452], [-0.013, 7.767, -12.978], [-0.067, 1.235, -12.887], [-0.041, 10.608, -12.669], [-0.1, 4.135, -12.38], [-3.267, 5.842, -11.844], [0.114, 6.076, -11.855], [3.259, 5.924, -11.82], [-3.036, 6.238, -10.602], [0.03, 6.436, -10.576], [3.029, 6.227, -10.554], [-0.018, 9.528, -10.428], [1.376, 3.401, -10.366], [-1.425, 3.406, -10.349], [-1.592, 8.562, -9.948], [1.555, 8.568, -9.935], [-0.013, 2.275, -9.729], [-1.528, 6.712, -9.386], [1.53, 6.722, -9.351], [0.001, 0.467, -9.309], [-1.504, 4.745, -8.856], [1.49, 4.732, -8.861], [-0.006, 10.817, -8.847], [-0.006, 6.816, -8.081], [-3.018, 6.758, -8.057], [3.014, 6.755, -8.042], [-0.002, 4.836, -7.47], [3.02, 4.809, -7.459], [-3.024, 4.814, -7.459], [1.528, 9.06, -7.097], [-1.531, 9.059, -7.099], [-0.003, 2.947, -7.053], [1.511, 1.974, -6.766], [-0.002, 8.124, -6.762], [-1.514, 1.976, -6.758], [-1.514, 5.187, -6.271], [-0.0, 11.3, -6.278], [1.511, 5.188, -6.272], [3.037, 7.607, -5.006], [-0.0, 7.62, -5.012], [-3.038, 7.609, -5.01], [-1.519, 4.751, -4.484], [0.0, 10.878, -4.484], [1.519, 4.751, -4.484], [-1.519, 9.885, -4.196], [0.0, 3.757, -4.196], [1.519, 9.885, -4.196], [-1.519, 7.976, -3.866], [0.0, 1.848, -3.866], [1.519, 7.976, -3.866], [-1.519, 6.085, -3.178], [0.0, 12.213, -3.178], [1.519, 6.085, -3.178], [3.038, 8.141, -2.462], [0.0, 8.141, -2.462], [-3.038, 8.141, -2.462], [3.038, 6.251, -1.775], [0.0, 6.251, -1.775], [-3.038, 6.251, -1.775], [3.038, 4.341, -1.445], [0.0, 4.341, -1.445], [-3.038, 4.341, -1.445], [-1.519, 3.348, -1.156], [0.0, 9.476, -1.156], [1.519, 3.348, -1.156], [-1.519, 6.604, -0.616], [0.0, 0.476, -0.616], [1.519, 6.604, -0.616], [-1.519, 2.88, 0.616], [0.0, 9.008, 0.616], [1.519, 2.88, 0.616], [-1.519, 6.136, 1.156], [0.0, 0.008, 1.156], [1.519, 6.136, 1.156], [3.038, 5.143, 1.445], [0.0, 5.143, 1.445], [-3.038, 5.143, 1.445], [-1.519, 9.361, 1.775], [0.0, 3.233, 1.775], [1.519, 9.361, 1.775], [-1.519, 7.471, 2.462], [0.0, 1.343, 2.462], [1.519, 7.471, 2.462], [-1.519, 3.399, 3.178], [0.0, 9.527, 3.178], [1.519, 3.399, 3.178], [3.038, 7.636, 3.866], [0.0, 7.636, 3.866], [-3.038, 7.636, 3.866], [3.038, 5.727, 4.196], [0.0, 5.727, 4.196], [-3.038, 5.727, 4.196], [-1.519, 4.734, 4.484], [0.0, 10.861, 4.484], [1.519, 4.734, 4.484], [-1.52, 7.985, 5.037], [0.002, 1.847, 5.025], [1.519, 7.99, 5.033], [-1.523, 4.235, 6.231], [-0.016, 10.451, 6.291], [1.546, 4.23, 6.233], [0.005, 1.354, 6.782], [1.514, 7.545, 6.816], [-1.513, 7.546, 6.821], [3.022, 6.567, 7.142], [0.003, 6.565, 7.117], [-3.018, 6.557, 7.151], [0.031, 4.603, 7.339], [-3.021, 4.674, 7.426], [2.993, 4.678, 7.487], [0.027, 2.639, 8.112], [1.506, 8.904, 8.124], [-1.517, 8.844, 8.18], [-1.415, 4.793, 8.691], [1.435, 4.797, 8.762], [-0.016, 10.979, 8.848], [0.002, 9.012, 9.416], [-1.447, 2.927, 9.403], [1.472, 3.013, 9.539], [-0.3, 5.452, 10.098], [2.968, 7.307, 10.09], [0.187, 7.234, 10.138], [4.323, 6.083, 10.282], [-3.175, 7.354, 10.324], [-0.024, 3.626, 10.598], [-1.473, 9.527, 10.673], [1.6, 9.473, 10.731], [-1.982, 5.511, 11.198], [1.619, 7.352, 11.448], [-2.819, 6.673, 11.498], [-2.813, 4.407, 11.662], [-1.221, 10.042, 11.876], [0.052, 11.605, 12.603], [0.033, 2.744, 12.868], [0.202, 5.702, 13.012], [0.069, 8.733, 13.069], [-2.34, 7.178, 13.585], [2.338, 4.123, 13.683], [2.376, 7.163, 13.79], [-2.278, 4.098, 13.772], [-1.001, 2.588, 14.547], [-1.192, 5.682, 14.57], [3.492, 5.627, 14.621], [-1.235, 8.675, 14.663], [-0.038, 7.177, 15.5], [0.014, 10.218, 15.492], [0.108, 1.016, 15.395], [0.045, 4.16, 15.453], [-2.226, 5.626, 16.476], [-2.259, 8.709, 16.497], [2.306, 5.65, 16.422], [2.316, 8.678, 16.399], [-3.397, 7.156, 17.285], [1.14, 4.128, 17.294], [1.162, 7.177, 17.295], [1.176, 10.202, 17.283], [0.035, 5.651, 18.173], [0.04, 8.697, 18.184], [0.021, 11.755, 18.107], [0.002, 2.562, 18.11], [-2.28, 7.17, 19.149], [2.305, 4.089, 19.123], [2.287, 7.15, 19.13], [-2.229, 4.113, 19.093], [-1.123, 5.655, 20.025], [-1.158, 8.681, 20.068], [3.487, 5.622, 19.896], [-1.094, 2.567, 19.912], [0.043, 7.175, 20.921], [0.055, 10.229, 20.763], [-0.1, 1.044, 20.983], [0.03, 4.092, 20.788], [-2.301, 5.79, 21.758], [-2.306, 8.588, 21.828], [2.323, 5.474, 21.733], [2.31, 8.824, 21.742]]}}], "notes_on_the_results": {"notes": ["at electron barriers under 0.31 eV the Fermi level is inside r²SCAN's own conduction band, whose electrons may hold the barrier up", "the search could add or remove atoms at the chemical potentials given, as if from a reservoir, and the interface energy includes what that gained; had the two crystals been their only source, with pure elements left over, the same cells would give 1.25 J/m², or less if those elements reacted in turn", "the valence edge is the highest level on the k-mesh, without spin–orbit coupling, so the gap and the hole barrier may be a little over this method's converged values"]}, "run_times": ["structure search with the learned potential PET-MAD, 3 runs (182 to 183 atoms): 694 to 957 s each on 16 vCPUs (AMD EPYC, Intel Xeon).", "r²SCAN relaxation, 3 runs (182 to 183 atoms): 296 to 567 s each on 16 vCPUs (AMD EPYC).", "r²SCAN single point (182 atoms): 672 s on 16 vCPUs (AMD EPYC).", "r²SCAN single point, 2 runs (182 to 183 atoms): 260 to 336 s each on 16 vCPUs (AMD EPYC)."]}